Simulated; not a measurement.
{"formula": "NiZr6Cl15", "space_group": "Im-3m", "property": "magnetic ground state among collinear orders", "method": {"name": "r²SCAN", "program": "dft", "known_error": "On oxides and halides that come out as metals without a U in our tests, it told rightly whether a magnet has a net moment or is an antiferromagnet in 25 of 44, and gave moments to 32 of 38 that have no magnetic order. Its competing phases and elements may have used one too. Put on one zero, their energies agreed within 0.13 meV per atom in nine of ten, but about one magnetic run in fifty ended in another state."}, "notes": ["The moments are spins alone, and a site's is that within a sphere whose radius is about 0.4 of its atom's shortest bond.", "The polarisation is averaged over about 0.1 eV.", "In our tests r²SCAN made most magnetic metals' net moments too large, a few by over half. A weak moment can be several times too large, and even a large one may not be real.", "Without a U, r²SCAN can turn an insulating oxide or halide with moments into a metal."], "caution": "Some of these results are doubtful; see the notes after them.", "values": {"magnetic_order": "ferromagnetic", "kind_of_order_is_decided_in_this_method": false, "net_moment_μB_per_formula_unit": 1.0, "magnetisation_T": 0.021, "site_moments_μB": {"Ni": 0.31, "Zr": 0.06}, "spin_polarisation_at_fermi_level_percent": 92, "whole_band_gap_of_the_insulating_spin_eV": 1.17, "list_of_orders": [{"order": "spins opposed in all of the Ni–Ni pairs at 8.90 Å", "energy_meV_per_magnetic_atom": -2.2}, {"order": "parallel spins", "energy_meV_per_magnetic_atom": 0}, {"order": "spins opposed in half of the Ni–Ni pairs at 8.90 Å", "energy_meV_per_magnetic_atom": 11.3}, {"order": "no moments", "energy_meV_per_magnetic_atom": 20}]}, "structure": {"cell": {"a": 10.272}, "sites": [["Ni", "2a", 0, 0, 0], ["Zr", "12e", 0.2416, 0, 0], ["Cl", "6b", 0, 0.5, 0.5], ["Cl", "24h", 0, 0.2476, 0.2476]], "relaxed_in": "r²SCAN", "starting_structure": "a calculated one from the Materials Project"}, "ground_state": {"method": "r²SCAN", "program": "dft", "energy_above_hull_meV_per_atom": 0}, "notes_on_the_results": {"notes": ["By their coarse meshes of k-points, the list's energies can be several meV off.", "The magnetic order is undecided, since the lowest states are too close to rank with confidence. One of them has opposed spins and no net moment, and the values are for another.", "No state is clearly lower than this one, of those found from 17 collinear starts. The list's distances and energies, per Ni, are from rougher runs with fewer k-points, on the structure relaxed from parallel spins. With the full k-points, and relaxed only where that promised a gain, the best other state lies 1.9 meV per Ni lower. That is so slight that parallel spins are shown by convention.", "The ground state's Fermi level lies about 0.2 eV above a gap of about 0.9 eV, with 1 electron between them for every 22 atoms. It is a half-metal, with its gap in the minority spin. The polarisation's average reaches an edge of that gap, so the polarisation isn't a half-metal's 100% in the other spin, and the crystal may only be near one."]}}